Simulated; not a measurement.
{"formula": "Ba0.619Pb0.381TiO3", "space_group": "P4mm", "property": "random alloy", "of": {"alloy": "Ba1-xPbxTiO3", "x": 0.381}, "method": {"name": "r²SCAN on a special quasirandom cell of 105 atoms, at 0 K and without the entropy of mixing; the gap is HSE06's without spin–orbit coupling, self-consistent on one k-point, plus what a dense mesh adds in the end members, and with degenerate band edges averaged", "program": "The DFT code, and icet 4.0 for the arrangement", "known_error": "In our tests on 25 oxides of early transition metals to which it gave 2 to 4 eV, HSE06 missed the measured gap, mostly an edge of absorption, by 0.4 eV on average, and was usually too wide."}, "notes": ["The formation energy is relative to bcc Ba, fcc Pb, ω-Ti (lower in r²SCAN than its usual form) and O₂ molecules.", "Our list of phases has no other structure of this formula, so none was compared."], "caution": "Some of these results are doubtful; see the notes after them.", "structure": {"cell": {"a": 3.941, "c": 4.174}, "sites": [[{"Ba": 0.619, "Pb": 0.381}, "1a", 0, 0, 0], ["Ti", "1b", 0.5, 0.5, 0.5067], ["O", "1b", 0.5, 0.5, 0.0779], ["O", "2c", 0.5, 0, 0.5665]], "relaxed_in": "r²SCAN", "starting_structure": "one between the relaxed BaTiO3 and PbTiO3, both begun in the structure of BaTiO3, which is a measured one from the Crystallography Open Database"}, "values": {"band_gap_eV": 3.48, "band_gap_with_spin_orbit_eV": 3.48, "gap_type": null, "bowing_at_this_x_eV": null, "end_members_gaps_in_this_structure_eV": {"BaTiO3": 3.31, "PbTiO3": 3.06}, "mixing_energy_meV_per_atom": 3.5, "interaction_parameter_eV_per_shared_site": 0.075, "formation_energy_eV_per_atom": -3.074, "density_g_per_cm3": 6.65, "volume_Å3_per_atom": 12.97, "volume_above_vegards_law_percent": -1.0}, "ground_state": {"method": "r²SCAN", "program": "dft", "energy_above_hull_meV_per_atom": 4}, "notes_on_the_results": {"notes": ["The gap lies 0.3 eV above the line between the end members', and may be too wide by about as much, since so small a cell lacks the larger clusters that would narrow it.", "The valence top has only 0% of its weight at A, unlike an end member's, so the gap counts as neither direct nor indirect. It may be narrower in a larger cell.", "The bowing has no value, since a band edge is unlike the end members'. Taken as they stand, the gaps would give 0.34 eV.", "That figure is of the gap from A to Γ, which is 3.31 eV in BaTiO3 and 3.98 in PbTiO3.", "By a learned potential, BaTiO3 would distort in this structure and gain 3 meV per atom. Its energy and volume leave that out, while the alloy's cell was free to distort, so the mixing energy may be too low, and the departure from Vegard's law may be the distortion's.", "The structure is the supercell's average, in BaTiO3's symmetry, and the atoms lie up to 0.23 Å from its sites. A learned potential took the relaxation's first steps, and DFT finished it."]}, "run_times": {"this_property": ["r²SCAN single point, 6 runs (5 atoms): from 4 s (588 k-points) to 11 s (200 k-points, spin-polarised) on 4 vCPUs (Intel Xeon), summing to 50 s.", "r²SCAN relaxation, 6 runs (5 atoms): from 7 s (5×5×5 k-mesh, 5 steps) to 52 s (128 k-points, 17 steps) on 4 vCPUs, summing to 1.9 min.", "r²SCAN relaxation (105 atoms, 2×2×2 k-mesh, 6 steps): 7.4 min on 16 vCPUs (Intel Xeon).", "r²SCAN single point with band energies, 8 runs (5 atoms): from 2 s (128 k-points, bands at 6 k-points) to 6 s (21 k-points, bands at 4 k-points) on 4 vCPUs, summing to 32 s.", "r²SCAN single point with band energies (105 atoms, 1 k-point, bands at 3 k-points): 86 s on 16 vCPUs (AMD EPYC).", "The learned potential PET-MAD, first guess at the structure, which DFT may not use (5 atoms): 8 s on 4 vCPUs (AMD EPYC).", "The learned potential PET-MAD, relaxations of the shaken end members, with the choice of their supercell (105 atoms): 1.8 min on 4 vCPUs (Intel Xeon).", "HSE06 single point with band energies, 4 runs (5 atoms, bands at 4 k-points): from 20 s (21 k-points) to 38 s (180 k-points) on 16 vCPUs, summing to 1.7 min.", "icet and the learned potential PET-MAD, search for a special quasirandom structure, and its relaxation to start DFT from (105 atoms): 69 s on 4 vCPUs (Intel Xeon).", "r²SCAN+SOC single point with band energies, 2 runs (5 atoms, 21 k-points, bands at 4 k-points): 18 to 19 s each on 4 vCPUs (Intel Xeon).", "HSE06 single point with unfolded bands (105 atoms, 1 k-point, bands at 3 k-points): 23 min on 16 vCPUs (Intel Xeon).", "Together these used 9.4 vCPU-hours.", "Its runs, timed or not, include those on its pure end members."]}}